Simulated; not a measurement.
{"formula": "Rh6Al2B", "space_group": "Fm-3m", "property": "optical response and colour of a metal", "method": {"name": "r²SCAN", "program": "dft", "known_error": "In our tests on 21 metals, its reflectance near 633 nm missed the measured one by 4 percentage points in the median, but by 19 to 28 in copper, TiN and AuAl₂, and in an earlier test by 38 in VN."}, "notes": ["The spectrum is that of independent particles, without local fields or spin–orbit coupling. The free electrons' damping isn't calculated, but taken as 0.1 eV. The transitions between bands are smeared by 0.1 eV, and their lifetimes, which would smooth peaks and dips, are left out.", "A reflectance is a flat surface's at normal incidence, and the colour is that of its mirror reflection in daylight. They and ε are means over polarisations. The film is free-standing and has that mean ε, and the sunlight is AM1.5G. The sphere is far smaller than the wavelength, and a value for a range is a mean over photon energy.", "The lowest plasmon is taken as the first energy at which ε₁ rises through zero with an ε₂ under 2, or under 5 if that zero is sharp. The strongest peak of energy loss can lie far higher. Over 8 eV ε₁ often grazes zero, so the plasmon can be many eV wide, and another zero could have counted. Its energy hasn't been tested against measurement."], "structure": {"cell": {"a": 7.804}, "sites": [["Rh", "24e", 0.258, 0, 0], ["Al", "8c", 0.25, 0.25, 0.25], ["B", "4a", 0, 0, 0]], "relaxed_in": "r²SCAN", "starting_structure": "a calculated one from the Alexandria database"}, "values": {"unscreened_plasma_energy_of_free_electrons_eV": 5.03, "lowest_plasmon_eV": 16.51, "interband_onset_eV": null, "reflectance_percent": {"450 nm": 58, "550 nm": 68, "633 nm": 62, "650 nm": 61}, "permittivity_at_633_nm": {"ε1": -1.3, "ε2": 33}, "interband_ε2": {"0.5 eV": 75, "0.75 eV": 52, "1 eV": 40, "1.25 eV": 26, "1.5 eV": 25, "2 eV": 34, "3 eV": 13, "5 eV": 6.7}, "plasmonic_quality_−ε1/ε2_at_633_nm": 0.04, "colour_CIELAB": {"L*": 85, "a*": -3, "b*": 6, "C*": 7}, "sunlight_absorbed_by_an_opaque_piece_percent": 35, "daylight_through_a_10_nm_film_percent": 16, "absorption_of_a_small_sphere_in_water_um2_per_um3": {"400 to 700 nm": 14, "700 to 1350 nm": 4.7}, "mean_interband_ε2_from_800_to_2500_nm": 41}, "ground_state": {"method": "r²SCAN", "program": "dft", "energy_above_hull_meV_per_atom": 68, "magnetic_order": "none"}, "notes_on_the_results": {"notes": ["The mean ε₁ first rises through zero at 1.48 eV, but with an ε₂ of 25 that is too damped to count as a plasmon. The lowest zero that is sharp, or has little loss, is the plasmon at 16.51 eV.", "Up to 8 eV, the mean ε₂ of the transitions between bands has local peaks of 33 at 2.0 eV and 7.5 at 5.5 eV. It is already over 1 at 0.3 eV, the lowest energy that is looked at, so no onset is given. A clear window, in which it stays under 1 just above the plasmon, is looked for only where the plasmon lies under 5 eV.", "Between 0.5 and 5 eV, a small sphere of it in water absorbs with its most prominent peak at 4.29 eV, where its cross-section for each volume is 72 μm² per μm³ and ε is −2.1 + 6.0i. The sphere's plasmon needs ε₁ near −3.5 and a small ε₂."]}, "run_times": {"this_property": ["r²SCAN single point with independent-particle optics (9 atoms, 8×8×8 k-mesh, 125 bands, k·p interpolation between the k-points): 62 s on 4 vCPUs (Intel Xeon)."]}}